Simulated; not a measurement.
{"formula": "Pd5Bi2Se2", "space_group": "C2/m", "property": "orbital make-up of the electronic states", "method": {"name": "r²SCAN, with Löwdin's projections of the states", "program": "our DFT code", "known_error": "In our tests on 61 crystals, our DFT code and VASP agreed within 0.05 eV on a centre and 1 point on a share nine times in ten, but another choice of orbitals often changes a share by 10 to 60% of itself, and typically moves a centre by 0.1 eV, or by 0.3 for an early metal's d and 0.7 for a metal's p."}, "notes": ["Our DFT code projects the states on free atoms' orbitals, made orthogonal by Löwdin's method, and our own script averages over energy, so counts and shares are approximate.", "A shell's centre is the mean energy of the middle 80% of its filled states, over all its element's atoms, and its marks are the means around their 10% and 90% points. Its count includes its share of the bonds, so a formally empty shell has one too.", "Energies are from the Fermi level, and states are counted down to −12 eV, or −17 for Bi 6s, Bi 6p and Se 4p. A shell may have gaps between its marks, so its centre is a mean and needn't be a level. Weight in a distant band can pull a mark far out, and the centre too.", "Densities of states are of both spins, and are converged to about 5%, except beside narrow peaks and in dips. Those at the Fermi level are averaged over about 0.1 eV, so beside a steep edge they take in its tail.", "The rest of the states lies in shells that aren't named, such as most elements' outer s, or in no orbital, as between the atoms. Most metals' empty p shells aren't projected on, so their neighbours' counts and shares take in part of that weight.", "These states are calculated without spin–orbit coupling, which would split Bi 6p and Se 4p."], "structure": {"cell": {"a": 14.827, "b": 3.898, "c": 7.449, "beta": 109.92}, "sites": [["Pd", "2a", 0, 0, 0], ["Pd", "4i", 0.0589, 0, 0.3925], ["Pd", "4i", 0.4231, 0, 0.1709], ["Bi", "4i", 0.3659, 0, 0.7747], ["Se", "4i", 0.1515, 0, 0.7327]], "relaxed_in": "r²SCAN", "starting_structure": "a calculated one from the Alexandria database"}, "values": {"filled_shells": {"Pd 4d": {"electrons_per_atom": 9.2, "centre_eV": -3.11, "lower_mark_eV": -5.0, "upper_mark_eV": -1.5}, "Bi 6s": {"electrons_per_atom": 1.8, "centre_eV": -11.09, "lower_mark_eV": -12.0, "upper_mark_eV": -4.5}, "Bi 6p": {"electrons_per_atom": 2.9, "centre_eV": -3.45, "lower_mark_eV": -5.6, "upper_mark_eV": -0.7}, "Se 4p": {"electrons_per_atom": 4.4, "centre_eV": -3.8, "lower_mark_eV": -5.6, "upper_mark_eV": -0.8}}, "states_at_the_fermi_level_per_eV_per_atom": 0.39, "mean_states_per_eV_per_atom_in_ranges_from_the_fermi_level": {"−1.5 to 0 eV": 0.58, "−0.3 to 0 eV": 0.38, "0 to 0.3 eV": 0.44, "0 to 1.5 eV": 0.53}, "shares_at_the_fermi_level_percent": {"Pd 4d": 39, "Bi 6p": 25, "Se 4p": 24, "Bi 6s": 2, "the rest": 9}, "states_at_the_fermi_level_per_eV_per_atom_of_its_element": {"Pd 4d": 0.27, "Bi 6s": 0.032, "Bi 6p": 0.44, "Se 4p": 0.43}}, "ground_state": {"method": "r²SCAN", "program": "our DFT code", "energy_above_hull_meV_per_atom": 82, "magnetic_order": "none"}, "notes_on_the_results": {"notes": ["Within 1.5 eV of the Fermi level the density of states, per eV and atom and averaged over about 0.1 eV, is highest (0.87) at the lower end of that range. Within 1.5 eV of the Fermi level it is lowest (0.24) at the upper end of that range."]}, "run_times": {"this_property": ["Our DFT code, r²SCAN single point with density of states (9 atoms, 500 k-points, 3,240-point k-mesh for the density of states): 97 s on 16 vCPUs (Intel Xeon)."]}}